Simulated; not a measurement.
{"formula": "La4FeSb2S10", "space_group": "Pbcm", "property": "relaxed structure and ground state", "method": {"name": "B3LYP", "program": "dft", "in_general": "The crystal is relaxed with density functional theory in a plane-wave PAW code, using B3LYP, a hybrid functional that was fitted to molecules, with a fifth of exact exchange, with spin. DFT starts from a learned potential's guess (PET-MAD or PET-OMat) where that lies near the starting structure, and from the starting structure too where the guess goes far. A few collinear magnetic orders are tried wherever a moment survives, and the relaxation keeps the starting symmetry unless such an order lowers it. All this is at 0 K, for perfectly ordered crystals, without zero-point energy, spin–orbit coupling, a Hubbard U or long-range dispersion forces. Here r²SCAN relaxes each crystal first and searches its magnetic orders. B3LYP then relaxes it again on a coarser k-mesh, and its energy is corrected to the usual mesh by the change that r²SCAN shows between the two. In HSE06, where we tested it, that leaves an error of about 2 meV per atom in an insulator, and up to 20 in a metal. Where both functionals give a crystal no moments and a gap of over 0.15 eV, and r²SCAN shows that the coarser mesh displaces its structure, that is corrected in the same way."}, "structure": {"cell": {"a": 15.372, "b": 7.851, "c": 13.575}, "sites": [["La", "4c", 0.1238, 0.25, 0], ["La", "4c", 0.6269, 0.25, 0], ["La", "4d", 0.1923, 0.6171, 0.25], ["La", "4d", 0.4396, 0.3803, 0.25], ["Fe", "4c", 0.3764, 0.25, 0], ["Sb", "4d", 0.0372, 0.9626, 0.25], ["Sb", "4d", 0.2844, 0.0407, 0.25], ["S", "4d", 0.1268, 0.2305, 0.25], ["S", "4d", 0.3737, 0.7633, 0.25], ["S", "8e", 0.0456, 0.5696, 0.1064], ["S", "8e", 0.2102, 0.5898, 0.6065], ["S", "8e", 0.2923, 0.0736, 0.6017], ["S", "8e", 0.4669, 0.0948, 0.1052]], "relaxed_in": "B3LYP", "starting_structure": "a measured one from the Crystallography Open Database", "before_relaxation": {"space_group": "Pbcm", "cell": {"a": 15.066, "b": 7.59, "c": 13.341}, "sites": [["La", "4c", 0.1226, 0.25, 0], ["La", "4c", 0.627, 0.25, 0], ["La", "4d", 0.1897, 0.6206, 0.25], ["La", "4d", 0.4372, 0.377, 0.25], ["Fe", "4c", 0.3756, 0.25, 0], ["Sb", "4d", 0.0354, 0.9549, 0.25], ["Sb", "4d", 0.2842, 0.0488, 0.25], ["S", "4d", 0.125, 0.2397, 0.25], ["S", "4d", 0.3734, 0.7597, 0.25], ["S", "8e", 0.0436, 0.5775, 0.1047], ["S", "8e", 0.2082, 0.5843, 0.6052], ["S", "8e", 0.2897, 0.0763, 0.6024], ["S", "8e", 0.4647, 0.0863, 0.1049]]}}, "values": {"volume_Å3_per_atom": 24.09, "density_g_per_cm3": 4.77, "band_gap_eV": 2.49, "least_direct_gap_eV": 2.49, "magnetic_order": "antiferromagnetic", "net_spin_moment_μB_per_formula_unit": 0.0, "largest_atomic_spin_moment_μB": 3.33}, "measured": ["Measured at an unlisted temperature: a = 15.066 Å, b = 7.590 Å and c = 13.341 Å (Zhao et al., Inorganic Chemistry, 2009; COD 4303798). The relaxed volume is 7.4% larger. In the measured cell, the relaxed fractional coordinates put every atom within 0.08 Å of its measured place. One La atom's nearest Sb in the measured crystal lies at 3.39 Å, and in the relaxed one those two lie 3.58 Å apart. Either the calculation or the measurement may be at fault, since published coordinates are often much less sure than the cell."], "notes_on_the_results": {"notes": ["Relaxed La₄FeSb₂S₁₀: space group Pbcm, 68 atoms in the primitive cell, 24.09 Å³ per atom, 4.77 g/cm³", "Neighbours: La1 has 10 S at 3.13 to 3.40 Å. La2 has 10 S at 3.09 to 3.40 Å. La3 has 8 S at 2.94 to 3.20 Å and 2 Sb at 3.61 Å. La4 has 8 S at 2.96 to 3.17 Å and 1 Sb at 3.58 Å. Fe has 4 S at 2.34 Å [FeS₄ tetrahedron, angles 106 to 113°]. Sb1 has 6 S (3 at 2.47 to 2.52 and 3 at 3.11 to 3.32 Å) and 1 La at 3.61 Å [2 more S at 3.65 Å]. Sb2 has 4 S (2 at 2.48, 1 at 2.57 and 1 at 2.84 Å) and 2 La at 3.58 and 3.61 Å [SbS₄, all to one side, with angles of 80, 84, 104 and 154°]. S1 has 3 Sb (1 at 2.52, 1 at 2.84 and 1 at 3.11 Å) and 3 La (1 at 3.20 and 2 at 3.40 Å). S2 has 1 Sb at 2.57 Å and 5 La (2 at 3.01, 1 at 3.17 and 2 at 3.40 Å). S3 has 1 Sb at 2.47 Å and 3 La (1 at 3.00, 1 at 3.13 and 1 at 3.30 Å). S4 has 2 Sb at 2.48 and 3.32 Å and 3 La (1 at 3.03, 1 at 3.15 and 1 at 3.31 Å). S5 and S6 have 1 Fe at 2.34 Å and 4 La at 2.94 to 3.38 Å. The shortest La–Fe distance is 3.68 Å and Sb–Sb 3.85 Å.", "Elemental Sb couldn't be calculated in B3LYP, so there is no formation energy.", "Magnetism: antiferromagnetic, with no net moment. Spins are opposed in all of the Fe–Fe pairs at 5.46 Å and in none at 6.79 Å. The spins form alternating (010) layers, 3.9 Å apart. The moments within atomic spheres, whose radii are about 0.4 of each atom's shortest bond and so grow with it, are Fe ±3.33, S5 ±0.04, S6 ±0.05 μB. r²SCAN searched the magnetic orders from six collinear starts, and its best with opposed spins was then relaxed in B3LYP, as were parallel spins. In B3LYP it lies 4.9 meV per Fe below them. In r²SCAN itself, the best order with opposed spins lies 8.5 meV per Fe below parallel spins.", "r²SCAN had relaxed the crystal to 22.78 Å³ per atom.", "Band gap (B3LYP): 2.49 eV, direct, at Γ. On this structure r²SCAN's gap is 0.54 eV, and direct."]}, "run_times": {"this_calculation": ["The learned potential PET-OMat, first guess at the structure, which DFT may not use (68 atoms): 11 s on 4 vCPUs (AMD EPYC).", "r²SCAN single point, 12 runs (68 atoms): from 24 s (8 k-points, light settings) to 9.9 min (45 k-points, spin-polarised) on 16 vCPUs, summing to 37 min.", "r²SCAN single point, 2 runs (68 atoms, 2 k-points, spin-polarised): 55 to 69 s each on 4 vCPUs (AMD EPYC).", "r²SCAN relaxation (68 atoms, 45 k-points, spin-polarised, 9 steps): 7.6 min on 16 vCPUs (Intel Xeon).", "B3LYP single point, 3 runs (68 atoms, spin-polarised): from 1.8 min (2 k-points) to 5.2 min (4 k-points) on 32 vCPUs, summing to 9.5 min.", "PBEsol+U single point, 4 runs (68 atoms, 2 k-points, spin-polarised): 43 to 56 s each on 4 vCPUs (AMD EPYC), summing to 3.4 min.", "PBEsol+U search for the lowest filling of the orbitals, 2 runs (68 atoms, 2 k-points, spin-polarised, light settings): 2.6 to 13 min each on 16 vCPUs (AMD EPYC).", "B3LYP single point, 2 runs (68 atoms, 2 k-points, spin-polarised): 23 to 27 min each on 32 vCPUs (AMD EPYC).", "B3LYP relaxation, 2 runs (68 atoms, 2 k-points, spin-polarised, 9 steps): 6.3 to 6.7 min each on 32 vCPUs (AMD EPYC).", "r²SCAN single point with band energies, 3 runs (68 atoms, 45 k-points, spin-polarised): from 3.9 min (bands at 6 k-points) to 15 min (bands at 40 k-points) on 16 vCPUs (AMD EPYC), summing to 22 min.", "B3LYP single point with band energies (68 atoms, 4 k-points, bands at 2 k-points, spin-polarised): 6.5 min on 32 vCPUs (AMD EPYC).", "Together these used 65 vCPU-hours."]}}